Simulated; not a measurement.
{"formula": "MgFeIrO6", "space_group": "P-31c", "property": "electric field gradients and quadrupole couplings", "method": {"name": "r²SCAN+U (U = 2.5 eV on Fe)", "program": "dft", "known_error": "These runs use the DFT code's usual PAW data, as the ground state did."}, "notes": ["The gradients are for atoms at rest. Vzz is the tensor's principal value of largest size. A coupling is the size of eQVzz/h, for the isotope's tabulated quadrupole moment Q (Stone, IAEA, INDC(NDS)-0833, 2021).", "Spin–orbit coupling is left out, which can move the gradients at and beside Ir. In our tests it moved some heavy elements' by next to nothing, and Bi's in Bi₂Se₃ by over half.", "The gradients are those of the magnetic state, whose order, uneven filling of the orbitals or slight distortion can give a site a gradient or an asymmetry that the structure's symmetry forbids. Where it makes a site's atoms differ, the largest is given. An NQR line leaves out the hyperfine field of that order, which would split it.", "The gradient at Ir depends on how its open d shell is filled, which spin–orbit coupling, left out here, can change. In our tests on four salts of Fe with nearly degenerate d orbitals, the splittings were mostly 1.6 to 3 times too large.", "The remaining notes are on the crystal's structure and ground state.", "The magnetic orders were compared without spin–orbit coupling, which is strong on Ir, and can change which is lowest.", "r²SCAN+U can choose the wrong magnetic order, or give one to a crystal that really has none."], "caution": "Some of these results are doubtful; see the notes after them.", "structure": {"cell": {"a": 4.996, "c": 8.608}, "sites": [["Mg", "2c", "1/3", "2/3", 0.25], ["Fe", "2b", 0, 0, 0], ["Ir", "2d", "2/3", "1/3", 0.25], ["O", "12i", 0.0205, 0.3509, 0.6265]], "relaxed_in": "r²SCAN+U (U = 2.5 eV on Fe)", "starting_structure": "a calculated one from the Alexandria database"}, "values": {"sites": {"Mg": {"Vzz_1e21_V_per_m2": 0.07, "asymmetry": 0.0, "isotope": "25Mg", "quadrupole_coupling_size_MHz": 0.335, "highest_NQR_line_MHz": 0.1}, "Fe": {"Vzz_1e21_V_per_m2": 0.18, "asymmetry": 0.0}, "Ir": {"Vzz_1e21_V_per_m2": 13.0, "asymmetry": 0.0, "Vzz_axis": "along c", "isotope": "191Ir", "quadrupole_coupling_size_MHz": 256, "highest_NQR_line_MHz": 128}, "O": {"Vzz_1e21_V_per_m2": 6.58, "asymmetry": 0.18, "isotope": "17O", "quadrupole_coupling_size_MHz": 4.07, "highest_NQR_line_MHz": 1.21}}}, "ground_state": {"method": "r²SCAN+U", "program": "dft", "energy_above_hull_meV_per_atom": 122, "magnetic_order": "ferrimagnetic"}, "notes_on_the_results": {"notes": ["By Löwdin's projections in the DFT code, Ir's d orbitals hold 6.49 electrons, and dxy + dx²−y² − (dxz + dyz)/2 − dz² is +0.10, with z along the axis of Vzz. These counts move charge from anions to cations, so they compare only between sites with like neighbours, and to about 0.03 electron. A positive imbalance makes Vzz more positive, but uneven p orbitals, which aren't counted, often outweigh it.", "The gradient at Ir is less sure than the known error says.", "At Mg, Fe and O, a coarser mesh of k-points may change the gradient by up to a quarter, or by 0.04 × 10²¹ V/m² where it is small.", "The remaining notes are on the crystal's structure and ground state.", "The electrons with a U may settle in several states, and this is the lowest that a search found in this cell.", "The crystal comes out as a metal with its U, which suits insulators: a U favours moments, and an order of charges or orbitals that would open a gap can be missed.", "Spin–orbit coupling takes the ground state's density of states at the Fermi level from 0.28 to 0.35 per eV per atom."]}, "run_times": {"this_property": ["r²SCAN+U single point with electric field gradients (18 atoms, 1,296 k-points, spin-polarised): 1.8 min on 16 vCPUs (Intel Xeon).", "r²SCAN+U single point with electric field gradients on a coarser k-mesh as a check (18 atoms, 600 k-points, spin-polarised): 2.3 min on 4 vCPUs (Intel Xeon).", "r²SCAN+U single point (18 atoms, 600 k-points, spin-polarised): 35 s on 16 vCPUs (AMD EPYC).", "Together these used 48 vCPU-minutes."]}}